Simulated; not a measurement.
{"material": "amorphous Hf₀.₅Sc₀.₅O₁.₅N₀.₁₇ on 4H-SiC", "family": "amorphous insulators on GaN and silicon carbide", "design": {"channel": "4H-SiC", "host": "Sc", "guest": "Hf", "share": 0.5, "nitrogen": 0.1}, "what": "one periodic stack of amorphous Hf₀.₅Sc₀.₅O₁.₅N₀.₁₇ and 4H-SiC(0001), with two interfaces", "formula": "Hf18Sc18C120H24N8O63Si120", "method": "Quenched from the melt with the learned potential PET-MAD, and partly relaxed in r²SCAN with the channel's inner planes held. The barriers use this stack's line-up, HSE06 edges for the channel, and dielectric-dependent PBE0 edges for the vibrating glass. The channel is two mirrored halves, whose backs are capped with hydrogen and face each other across a gap.", "check_against_measurements": {"summary": "Barriers for holes were compared with 18 photoemission values from three groups, mostly of simple oxides on GaN. A change of insulator within one group's values was 0.63 eV off, against 1.03 eV for predicting no change, but among the metal oxides alone it was hardly better than predicting no change. Barriers for electrons failed the same check (1.6 eV off, no better than no change), and oxynitrides, the interface's own dipole and the other properties are unchecked.", "properties": {"barrier for holes": {"bar": "missed, with an error in a change of 0.63 eV, where 0.5 was allowed and predicting no change gives 1.03", "least_change_taken_as_resolved": "0.65 eV"}}, "failed": {"barrier for electrons": "an error in a change of 1.63 eV, against a bar of 0.50 and 1.60 for predicting no change"}}, "known_limit": "Against 12 measured cases on GaN and SiC, ten of this method's conduction edges were within about 0.8 eV, as often high as low. MgO's was about 3 eV too low, and that of an oxide of Al and Ti 1.5 eV too high. So a change in the barrier for electrons between insulators was no better than predicting none.", "caveats": ["By our own rule, a cell is partly crystallised if its cations' strongest Bragg peak is over half a perfect crystal's. Glassy ones have 0.15 to 0.4 of it, and some lie between.", "The hybrid's gaps of these glasses can miss those of real films by about 2 eV either way. Silica's is 9.9 eV against a measured 8.9 (Afanas'ev and Stesmans, 2000), and MgO's barriers on GaN are 2.3 eV for holes and 0.1 for electrons, against a measured 1.2 and 2.8 (Supardan and colleagues, 2019)."], "against_photoemission": "This very pair wasn't compared. In the check's Al₂Hf₂O₇ on 4H-SiC, the insulator's conduction edge over the channel's valence edge is 0.24 eV below one group's measured value, and the barrier for holes is 1.01 eV above one group's measured value. In the check's HfO₂ on 4H-SiC, the insulator's conduction edge over the channel's valence edge is 0.23 eV above one group's measured value, and the barrier for holes is 0.57 eV above one group's measured value. Nitrogen moves the valence edge, and this design may miss by another amount.", "quench_ps": 13.8, "partly_crystallised": false, "strongest_bragg_peak_of_the_cations": 0.367, "barriers_ev": {"electrons": 0.468, "holes": 1.452}, "r2scan_gap_at_one_k_point_ev": 2.161, "largest_force_left_ev_angstrom": 0.617, "structure_from_learned_potential": {"lattice_angstrom": [[9.228, 5.328, 0.0], [-9.228, 5.328, 0.0], [0.0, 0.0, 43.63]], "sites_fractional": [["Si", 0.0003, 0.4999, 0.6294], ["Si", 0.168, 0.836, 0.6291], ["Si", 0.0007, 0.0002, 0.6293], ["Si", 0.1715, 0.3333, 0.6304], ["Si", 0.3351, 0.6691, 0.628], ["Si", 0.3349, 0.1668, 0.6281], ["Si", 0.502, 0.5031, 0.6267], ["Si", 0.6672, 0.8353, 0.628], ["Si", 0.5019, 0.0019, 0.626], ["Si", 0.6651, 0.3341, 0.6262], ["Si", 0.8341, 0.668, 0.6284], ["Si", 0.8349, 0.166, 0.6283], ["C", 0.1663, 0.668, 0.6145], ["C", 0.334, 0.0006, 0.6135], ["C", 0.1675, 0.166, 0.6145], ["C", 0.3338, 0.501, 0.6137], ["C", 0.5016, 0.8347, 0.6131], ["C", 0.4983, 0.3339, 0.6129], ["C", 0.6691, 0.6698, 0.6137], ["C", 0.8348, 0.0002, 0.6139], ["C", 0.6696, 0.1681, 0.6132], ["C", 0.8351, 0.502, 0.6137], ["C", 0.0008, 0.8343, 0.6144], ["C", 0.0026, 0.3336, 0.6151], ["Si", 0.1661, 0.6668, 0.5709], ["Si", 0.3329, 0.9998, 0.5703], ["Si", 0.1666, 0.1666, 0.5709], ["Si", 0.3328, 0.4997, 0.5706], ["Si", 0.5003, 0.8332, 0.5701], ["Si", 0.4991, 0.3332, 0.57], ["Si", 0.6672, 0.6674, 0.5704], ["Si", 0.8338, 0.0, 0.5706], ["Si", 0.6676, 0.167, 0.5701], ["Si", 0.8341, 0.5008, 0.5705], ["Si", 0.0001, 0.8335, 0.5708], ["Si", 0.0007, 0.3334, 0.5712], ["C", 0.1667, 0.5, 0.5561], ["C", 0.3333, 0.8333, 0.5561], ["C", 0.1667, 1.0, 0.5561], ["C", 0.3333, 0.3333, 0.5561], ["C", 0.5, 0.6667, 0.5561], ["C", 0.5, 0.1667, 0.5561], ["C", 0.6667, 0.5, 0.5561], ["C", 0.8333, 0.8333, 0.5561], ["C", 0.6667, 1.0, 0.5561], ["C", 0.8333, 0.3333, 0.5561], ["C", 0.0, 0.6667, 0.5561], ["C", 0.0, 0.1667, 0.5561], ["Si", 0.1667, 0.5, 0.5127], ["Si", 0.3333, 0.8333, 0.5127], ["Si", 0.1667, 1.0, 0.5127], ["Si", 0.3333, 0.3333, 0.5127], ["Si", 0.5, 0.6667, 0.5127], ["Si", 0.5, 0.1667, 0.5127], ["Si", 0.6667, 0.5, 0.5127], ["Si", 0.8333, 0.8333, 0.5127], ["Si", 0.6667, 1.0, 0.5127], ["Si", 0.8333, 0.3333, 0.5127], ["Si", 0.0, 0.6667, 0.5127], ["Si", 0.0, 0.1667, 0.5127], ["C", 0.1667, 0.6667, 0.4982], ["C", 0.3333, 0.0, 0.4982], ["C", 0.1667, 0.1667, 0.4982], ["C", 0.3333, 0.5, 0.4982], ["C", 0.5, 0.8333, 0.4982], ["C", 0.5, 0.3333, 0.4982], ["C", 0.6667, 0.6667, 0.4982], ["C", 0.8333, 0.0, 0.4982], ["C", 0.6667, 0.1667, 0.4982], ["C", 0.8333, 0.5, 0.4982], ["C", 0.0, 0.8333, 0.4982], ["C", 0.0, 0.3333, 0.4982], ["Si", 0.1667, 0.6667, 0.455], ["Si", 0.3333, 0.0, 0.455], ["Si", 0.1667, 0.1667, 0.455], ["Si", 0.3333, 0.5, 0.455], ["Si", 0.5, 0.8333, 0.455], ["Si", 0.5, 0.3333, 0.455], ["Si", 0.6667, 0.6667, 0.455], ["Si", 0.8333, 0.0, 0.455], ["Si", 0.6667, 0.1667, 0.455], ["Si", 0.8333, 0.5, 0.455], ["Si", 0.0, 0.8333, 0.455], ["Si", 0.0, 0.3333, 0.455], ["C", 1.0, 0.5, 0.4407], ["C", 0.1667, 0.8333, 0.4407], ["C", 0.0, 0.0, 0.4407], ["C", 0.1667, 0.3333, 0.4407], ["C", 0.3333, 0.6667, 0.4407], ["C", 0.3333, 0.1667, 0.4407], ["C", 0.5, 0.5, 0.4407], ["C", 0.6667, 0.8333, 0.4407], ["C", 0.5, 1.0, 0.4407], ["C", 0.6667, 0.3333, 0.4407], ["C", 0.8333, 0.6667, 0.4407], ["C", 0.8333, 0.1667, 0.4407], ["Si", 1.0, 0.5, 0.3973], ["Si", 0.1667, 0.8333, 0.3973], ["Si", 0.0, 0.0, 0.3973], ["Si", 0.1667, 0.3333, 0.3973], ["Si", 0.3333, 0.6667, 0.3973], ["Si", 0.3333, 0.1667, 0.3973], ["Si", 0.5, 0.5, 0.3973], ["Si", 0.6667, 0.8333, 0.3973], ["Si", 0.5, 1.0, 0.3973], ["Si", 0.6667, 0.3333, 0.3973], ["Si", 0.8333, 0.6667, 0.3973], ["Si", 0.8333, 0.1667, 0.3973], ["C", 0.1667, 0.6667, 0.3828], ["C", 0.3333, 0.0, 0.3828], ["C", 0.1667, 0.1667, 0.3828], ["C", 0.3333, 0.5, 0.3828], ["C", 0.5, 0.8333, 0.3828], ["C", 0.5, 0.3333, 0.3828], ["C", 0.6667, 0.6667, 0.3828], ["C", 0.8333, 0.0, 0.3828], ["C", 0.6667, 0.1667, 0.3828], ["C", 0.8333, 0.5, 0.3828], ["C", 0.0, 0.8333, 0.3828], ["C", 0.0, 0.3333, 0.3828], ["H", 0.1667, 0.6667, 0.3583], ["H", 0.3333, 0.0, 0.3583], ["H", 0.1667, 0.1667, 0.3583], ["H", 0.3333, 0.5, 0.3583], ["H", 0.5, 0.8333, 0.3583], ["H", 0.5, 0.3333, 0.3583], ["H", 0.6667, 0.6667, 0.3583], ["H", 0.8333, 0.0, 0.3583], ["H", 0.6667, 0.1667, 0.3583], ["H", 0.8333, 0.5, 0.3583], ["H", 0.0, 0.8333, 0.3583], ["H", 0.0, 0.3333, 0.3583], ["Si", 0.0021, 0.5063, 0.9983], ["Si", 0.1687, 0.837, 0.0013], ["Si", 0.0015, 0.0013, 0.9997], ["Si", 0.1674, 0.3369, 0.0079], ["Si", 0.3346, 0.672, 0.9976], ["Si", 0.3362, 0.1711, 0.9996], ["Si", 0.5036, 0.5015, 0.0004], ["Si", 0.6684, 0.8358, 0.9995], ["Si", 0.5054, 0.0071, 0.9974], ["Si", 0.6659, 0.3351, 0.9991], ["Si", 0.8348, 0.6712, 0.9977], ["Si", 0.8334, 0.167, 0.9994], ["C", 0.1691, 0.669, 0.0146], ["C", 0.3373, 0.0057, 0.014], ["C", 0.1677, 0.1686, 0.0141], ["C", 0.3361, 0.5042, 0.0138], ["C", 0.5017, 0.8369, 0.013], ["C", 0.5004, 0.335, 0.0145], ["C", 0.668, 0.669, 0.014], ["C", 0.8354, 0.0013, 0.014], ["C", 0.6696, 0.1712, 0.0141], ["C", 0.8332, 0.5032, 0.0132], ["C", 0.9997, 0.8356, 0.0144], ["C", 0.0002, 0.3365, 0.0138], ["Si", 0.1672, 0.6673, 0.0574], ["Si", 0.3349, 0.0012, 0.0573], ["Si", 0.1667, 0.166, 0.0584], ["Si", 0.3344, 0.5017, 0.0583], ["Si", 0.4999, 0.8344, 0.0568], ["Si", 0.5008, 0.3334, 0.0577], ["Si", 0.6675, 0.6672, 0.0574], ["Si", 0.8329, 0.9995, 0.0574], ["Si", 0.6667, 0.1672, 0.0572], ["Si", 0.8334, 0.5011, 0.0569], ["Si", 0.999, 0.8329, 0.0575], ["Si", 0.9991, 0.334, 0.0582], ["C", 0.1667, 0.5, 0.072], ["C", 0.3333, 0.8333, 0.072], ["C", 0.1667, 1.0, 0.072], ["C", 0.3333, 0.3333, 0.072], ["C", 0.5, 0.6667, 0.072], ["C", 0.5, 0.1667, 0.072], ["C", 0.6667, 0.5, 0.072], ["C", 0.8333, 0.8333, 0.072], ["C", 0.6667, 1.0, 0.072], ["C", 0.8333, 0.3333, 0.072], ["C", 0.0, 0.6667, 0.072], ["C", 0.0, 0.1667, 0.072], ["Si", 0.1667, 0.5, 0.1154], ["Si", 0.3333, 0.8333, 0.1154], ["Si", 0.1667, 1.0, 0.1154], ["Si", 0.3333, 0.3333, 0.1154], ["Si", 0.5, 0.6667, 0.1154], ["Si", 0.5, 0.1667, 0.1154], ["Si", 0.6667, 0.5, 0.1154], ["Si", 0.8333, 0.8333, 0.1154], ["Si", 0.6667, 1.0, 0.1154], ["Si", 0.8333, 0.3333, 0.1154], ["Si", 0.0, 0.6667, 0.1154], ["Si", 0.0, 0.1667, 0.1154], ["C", 0.1667, 0.6667, 0.1299], ["C", 0.3333, 0.0, 0.1299], ["C", 0.1667, 0.1667, 0.1299], ["C", 0.3333, 0.5, 0.1299], ["C", 0.5, 0.8333, 0.1299], ["C", 0.5, 0.3333, 0.1299], ["C", 0.6667, 0.6667, 0.1299], ["C", 0.8333, 0.0, 0.1299], ["C", 0.6667, 0.1667, 0.1299], ["C", 0.8333, 0.5, 0.1299], ["C", 0.0, 0.8333, 0.1299], ["C", 0.0, 0.3333, 0.1299], ["Si", 0.1667, 0.6667, 0.1731], ["Si", 0.3333, 0.0, 0.1731], ["Si", 0.1667, 0.1667, 0.1731], ["Si", 0.3333, 0.5, 0.1731], ["Si", 0.5, 0.8333, 0.1731], ["Si", 0.5, 0.3333, 0.1731], ["Si", 0.6667, 0.6667, 0.1731], ["Si", 0.8333, 0.0, 0.1731], ["Si", 0.6667, 0.1667, 0.1731], ["Si", 0.8333, 0.5, 0.1731], ["Si", 0.0, 0.8333, 0.1731], ["Si", 0.0, 0.3333, 0.1731], ["C", 1.0, 0.5, 0.1874], ["C", 0.1667, 0.8333, 0.1874], ["C", 0.0, 0.0, 0.1874], ["C", 0.1667, 0.3333, 0.1874], ["C", 0.3333, 0.6667, 0.1874], ["C", 0.3333, 0.1667, 0.1874], ["C", 0.5, 0.5, 0.1874], ["C", 0.6667, 0.8333, 0.1874], ["C", 0.5, 1.0, 0.1874], ["C", 0.6667, 0.3333, 0.1874], ["C", 0.8333, 0.6667, 0.1874], ["C", 0.8333, 0.1667, 0.1874], ["Si", 1.0, 0.5, 0.2308], ["Si", 0.1667, 0.8333, 0.2308], ["Si", 0.0, 0.0, 0.2308], ["Si", 0.1667, 0.3333, 0.2308], ["Si", 0.3333, 0.6667, 0.2308], ["Si", 0.3333, 0.1667, 0.2308], ["Si", 0.5, 0.5, 0.2308], ["Si", 0.6667, 0.8333, 0.2308], ["Si", 0.5, 1.0, 0.2308], ["Si", 0.6667, 0.3333, 0.2308], ["Si", 0.8333, 0.6667, 0.2308], ["Si", 0.8333, 0.1667, 0.2308], ["C", 0.1667, 0.6667, 0.2453], ["C", 0.3333, 0.0, 0.2453], ["C", 0.1667, 0.1667, 0.2453], ["C", 0.3333, 0.5, 0.2453], ["C", 0.5, 0.8333, 0.2453], ["C", 0.5, 0.3333, 0.2453], ["C", 0.6667, 0.6667, 0.2453], ["C", 0.8333, 0.0, 0.2453], ["C", 0.6667, 0.1667, 0.2453], ["C", 0.8333, 0.5, 0.2453], ["C", 0.0, 0.8333, 0.2453], ["C", 0.0, 0.3333, 0.2453], ["H", 0.1667, 0.6667, 0.2698], ["H", 0.3333, 0.0, 0.2698], ["H", 0.1667, 0.1667, 0.2698], ["H", 0.3333, 0.5, 0.2698], ["H", 0.5, 0.8333, 0.2698], ["H", 0.5, 0.3333, 0.2698], ["H", 0.6667, 0.6667, 0.2698], ["H", 0.8333, 0.0, 0.2698], ["H", 0.6667, 0.1667, 0.2698], ["H", 0.8333, 0.5, 0.2698], ["H", 0.0, 0.8333, 0.2698], ["H", 0.0, 0.3333, 0.2698], ["O", 0.2699, 0.6743, 0.7352], ["Hf", 0.6906, 0.9465, 0.8675], ["Hf", 0.8205, 0.4486, 0.8698], ["O", 0.6523, 0.3394, 0.9611], ["Sc", 0.1599, 0.6242, 0.8185], ["O", 0.6606, 0.839, 0.6661], ["O", 0.4661, 0.9842, 0.7845], ["O", 0.8153, 0.0829, 0.727], ["N", 0.4116, 0.4767, 0.9027], ["Sc", 0.4868, 0.3439, 0.9298], ["N", 0.2476, 0.8525, 0.9047], ["O", 0.1519, 0.2299, 0.845], ["O", 0.8337, 0.6687, 0.6666], ["O", 0.4202, 0.4789, 0.8396], ["Sc", 0.2526, 0.4077, 0.8696], ["Sc", 0.6948, 0.1215, 0.9303], ["O", 0.0993, 0.7712, 0.7927], ["Hf", 0.6518, 0.999, 0.6947], ["O", 0.9775, 0.6016, 0.9002], ["O", 0.593, 0.8199, 0.7224], ["N", 0.1811, 0.3306, 0.6699], ["Hf", 0.5698, 0.3942, 0.7598], ["O", 0.828, 0.0378, 0.9055], ["Hf", 0.8166, 0.918, 0.7527], ["O", 0.8114, 0.7841, 0.7217], ["O", 0.8288, 0.1463, 0.6663], ["O", 0.6757, 0.8293, 0.9614], ["O", 0.6933, 0.598, 0.7846], ["O", 0.4905, 0.988, 0.7218], ["Hf", 0.531, 0.635, 0.8026], ["O", 0.9211, 0.8177, 0.8485], ["Sc", 0.883, 0.3038, 0.7514], ["O", 0.9974, 0.9981, 0.6673], ["O", 0.0749, 0.3569, 0.7264], ["O", 0.6597, 0.3372, 0.6629], ["O", 0.8734, 0.0674, 0.8416], ["Hf", 0.9773, 0.265, 0.8226], ["O", 0.6715, 0.4765, 0.9015], ["O", 0.4041, 0.1493, 0.9064], ["O", 0.912, 0.8855, 0.7903], ["O", 0.6121, 0.7522, 0.844], ["Hf", 0.64, 0.1778, 0.8055], ["Hf", 0.8039, 0.4692, 0.6933], ["N", 0.2255, 0.0024, 0.8519], ["Hf", 0.2104, 0.9976, 0.9323], ["O", 0.5113, 0.5111, 0.6643], ["Hf", 0.8508, 0.8948, 0.9299], ["Sc", 0.8312, 0.4958, 0.9373], ["O", 0.1262, 0.2975, 0.789], ["O", 0.0556, 0.5012, 0.7761], ["O", 0.4821, 0.2369, 0.804], ["Sc", 0.204, 0.076, 0.7497], ["Sc", 0.0438, 0.0163, 0.831], ["O", 0.5053, 0.0066, 0.6638], ["Hf", 0.4605, 0.8359, 0.7551], ["Hf", 0.5923, 0.5798, 0.8738], ["N", 0.0028, 0.5122, 0.9599], ["Sc", 0.6172, 0.6656, 0.6988], ["O", 0.3496, 0.6549, 0.7902], ["Hf", 0.8762, 0.6917, 0.8116], ["Hf", 0.2399, 0.469, 0.7594], ["O", 0.1165, 0.4556, 0.8468], ["Sc", 0.9959, 0.8353, 0.6971], ["Sc", 0.2005, 0.5177, 0.6919], ["O", 0.6723, 0.7562, 0.9021], ["O", 0.2783, 0.7994, 0.8432], ["O", 0.3892, 0.2236, 0.7305], ["O", 0.1726, 0.8546, 0.6669], ["N", 0.4129, 0.4417, 0.777], ["O", 0.7208, 0.3434, 0.7728], ["O", 0.6312, 0.4842, 0.7173], ["N", 0.1723, 0.8429, 0.9627], ["O", 0.8316, 0.6757, 0.9598], ["Sc", 0.29, 0.9588, 0.8112], ["O", 0.014, 0.0044, 0.9618], ["O", 0.524, 0.0262, 0.9609], ["Sc", 0.101, 0.6919, 0.75], ["O", 0.5567, 0.9606, 0.8987], ["O", 0.8124, 0.3123, 0.8359], ["O", 0.6256, 0.8268, 0.7787], ["O", 0.5002, 0.4981, 0.9628], ["Sc", 0.3494, 0.0072, 0.6931], ["Sc", 0.0026, 0.1713, 0.6956], ["N", 0.3359, 0.6667, 0.9582], ["O", 0.3432, 0.1656, 0.6662], ["O", 0.3653, 0.5021, 0.7177], ["O", 0.9956, 0.4965, 0.6674], ["O", 0.8377, 0.1624, 0.9627], ["O", 0.9577, 0.637, 0.7189], ["O", 0.1967, 0.077, 0.7947], ["O", 0.3291, 0.1806, 0.9617], ["O", 0.9834, 0.6145, 0.8405], ["O", 0.5743, 0.0423, 0.844], ["Hf", 0.0853, 0.7966, 0.8717], ["O", 0.3357, 0.6725, 0.665], ["Sc", 0.3198, 0.2876, 0.811], ["Sc", 0.3799, 0.3472, 0.6928], ["Sc", 0.4952, 0.6517, 0.9364], ["O", 0.8173, 0.1654, 0.788], ["O", 0.7762, 0.3031, 0.7155], ["O", 0.7774, 0.3069, 0.9046], ["O", 0.0212, 0.9021, 0.9069], ["Hf", 0.4064, 0.0004, 0.8772], ["Hf", 0.1727, 0.6846, 0.9379], ["O", 0.0331, 0.0478, 0.7286], ["O", 0.7154, 0.5339, 0.8435], ["O", 0.1876, 0.9053, 0.7274]]}, "structure_after_r2scan": {"lattice_angstrom": [[9.228, 5.328, 0.0], [-9.228, 5.328, 0.0], [0.0, 0.0, 43.63]], "sites_fractional": [["Si", 0.9985, 0.5016, 0.6292], ["Si", 0.1666, 0.84, 0.6306], ["Si", 0.9985, 0.0029, 0.6291], ["Si", 0.1675, 0.3339, 0.6301], ["Si", 0.3318, 0.6687, 0.6285], ["Si", 0.3329, 0.1687, 0.6282], ["Si", 0.4988, 0.5051, 0.6263], ["Si", 0.6662, 0.8375, 0.6262], ["Si", 0.4981, 0.0029, 0.6268], ["Si", 0.6635, 0.3348, 0.6272], ["Si", 0.8312, 0.6711, 0.6281], ["Si", 0.8299, 0.1661, 0.6284], ["C", 0.1644, 0.6706, 0.6152], ["C", 0.3318, 0.0021, 0.6139], ["C", 0.1658, 0.1673, 0.6144], ["C", 0.3309, 0.5017, 0.6135], ["C", 0.4982, 0.8356, 0.6134], ["C", 0.498, 0.3359, 0.6134], ["C", 0.6667, 0.6705, 0.613], ["C", 0.8338, 0.003, 0.6133], ["C", 0.6658, 0.1687, 0.6135], ["C", 0.8329, 0.5036, 0.6143], ["C", 0.9993, 0.8363, 0.615], ["C", 0.9987, 0.3343, 0.6152], ["Si", 0.166, 0.6675, 0.5713], ["Si", 0.3325, 0.9999, 0.5706], ["Si", 0.1664, 0.1668, 0.5709], ["Si", 0.3322, 0.4998, 0.5705], ["Si", 0.4993, 0.8334, 0.5703], ["Si", 0.4991, 0.3334, 0.5703], ["Si", 0.6669, 0.6673, 0.57], ["Si", 0.834, 0.0008, 0.5703], ["Si", 0.6668, 0.1669, 0.5703], ["Si", 0.8337, 0.5009, 0.5707], ["Si", 0.0002, 0.8338, 0.571], ["Si", 1.0, 0.3334, 0.5712], ["C", 0.1667, 0.5, 0.5561], ["C", 0.3333, 0.8333, 0.5561], ["C", 0.1667, 1.0, 0.5561], ["C", 0.3333, 0.3333, 0.5561], ["C", 0.5, 0.6667, 0.5561], ["C", 0.5, 0.1667, 0.5561], ["C", 0.6667, 0.5, 0.5561], ["C", 0.8333, 0.8333, 0.5561], ["C", 0.6667, 1.0, 0.5561], ["C", 0.8333, 0.3333, 0.5561], ["C", 0.0, 0.6667, 0.5561], ["C", 0.0, 0.1667, 0.5561], ["Si", 0.1667, 0.5, 0.5127], ["Si", 0.3333, 0.8333, 0.5127], ["Si", 0.1667, 1.0, 0.5127], ["Si", 0.3333, 0.3333, 0.5127], ["Si", 0.5, 0.6667, 0.5127], ["Si", 0.5, 0.1667, 0.5127], ["Si", 0.6667, 0.5, 0.5127], ["Si", 0.8333, 0.8333, 0.5127], ["Si", 0.6667, 1.0, 0.5127], ["Si", 0.8333, 0.3333, 0.5127], ["Si", 0.0, 0.6667, 0.5127], ["Si", 0.0, 0.1667, 0.5127], ["C", 0.1667, 0.6667, 0.4982], ["C", 0.3333, 0.0, 0.4982], ["C", 0.1667, 0.1667, 0.4982], ["C", 0.3333, 0.5, 0.4982], ["C", 0.5, 0.8333, 0.4982], ["C", 0.5, 0.3333, 0.4982], ["C", 0.6667, 0.6667, 0.4982], ["C", 0.8333, 0.0, 0.4982], ["C", 0.6667, 0.1667, 0.4982], ["C", 0.8333, 0.5, 0.4982], ["C", 0.0, 0.8333, 0.4982], ["C", 0.0, 0.3333, 0.4982], ["Si", 0.1667, 0.6667, 0.455], ["Si", 0.3333, 0.0, 0.455], ["Si", 0.1667, 0.1667, 0.455], ["Si", 0.3333, 0.5, 0.455], ["Si", 0.5, 0.8333, 0.455], ["Si", 0.5, 0.3333, 0.455], ["Si", 0.6667, 0.6667, 0.455], ["Si", 0.8333, 0.0, 0.455], ["Si", 0.6667, 0.1667, 0.455], ["Si", 0.8333, 0.5, 0.455], ["Si", 0.0, 0.8333, 0.455], ["Si", 0.0, 0.3333, 0.455], ["C", 1.0, 0.5, 0.4407], ["C", 0.1667, 0.8333, 0.4407], ["C", 0.0, 0.0, 0.4407], ["C", 0.1667, 0.3333, 0.4407], ["C", 0.3333, 0.6667, 0.4407], ["C", 0.3333, 0.1667, 0.4407], ["C", 0.5, 0.5, 0.4407], ["C", 0.6667, 0.8333, 0.4407], ["C", 0.5, 1.0, 0.4407], ["C", 0.6667, 0.3333, 0.4407], ["C", 0.8333, 0.6667, 0.4407], ["C", 0.8333, 0.1667, 0.4407], ["Si", 1.0, 0.5, 0.3973], ["Si", 0.1667, 0.8333, 0.3973], ["Si", 0.0, 0.0, 0.3973], ["Si", 0.1667, 0.3333, 0.3973], ["Si", 0.3333, 0.6667, 0.3973], ["Si", 0.3333, 0.1667, 0.3973], ["Si", 0.5, 0.5, 0.3973], ["Si", 0.6667, 0.8333, 0.3973], ["Si", 0.5, 1.0, 0.3973], ["Si", 0.6667, 0.3333, 0.3973], ["Si", 0.8333, 0.6667, 0.3973], ["Si", 0.8333, 0.1667, 0.3973], ["C", 0.1667, 0.6667, 0.3828], ["C", 0.3333, 0.0, 0.3828], ["C", 0.1667, 0.1667, 0.3828], ["C", 0.3333, 0.5, 0.3828], ["C", 0.5, 0.8333, 0.3828], ["C", 0.5, 0.3333, 0.3828], ["C", 0.6667, 0.6667, 0.3828], ["C", 0.8333, 0.0, 0.3828], ["C", 0.6667, 0.1667, 0.3828], ["C", 0.8333, 0.5, 0.3828], ["C", 0.0, 0.8333, 0.3828], ["C", 0.0, 0.3333, 0.3828], ["H", 0.1667, 0.6667, 0.3583], ["H", 0.3333, 0.0, 0.3583], ["H", 0.1667, 0.1667, 0.3583], ["H", 0.3333, 0.5, 0.3583], ["H", 0.5, 0.8333, 0.3583], ["H", 0.5, 0.3333, 0.3583], ["H", 0.6667, 0.6667, 0.3583], ["H", 0.8333, 0.0, 0.3583], ["H", 0.6667, 0.1667, 0.3583], ["H", 0.8333, 0.5, 0.3583], ["H", 0.0, 0.8333, 0.3583], ["H", 0.0, 0.3333, 0.3583], ["Si", 0.0014, 0.5011, 0.9989], ["Si", 0.169, 0.8321, 0.0008], ["Si", 0.0001, 0.9971, 0.9996], ["Si", 0.1667, 0.3334, 0.0075], ["Si", 0.3345, 0.666, 0.9979], ["Si", 0.335, 0.1656, 0.9991], ["Si", 0.5023, 0.4966, 0.0], ["Si", 0.6671, 0.8308, 0.9991], ["Si", 0.5054, 0.0027, 0.9973], ["Si", 0.6646, 0.3311, 0.9994], ["Si", 0.8343, 0.6662, 0.9976], ["Si", 0.8335, 0.1643, 0.9994], ["C", 0.1688, 0.665, 0.0147], ["C", 0.3367, 0.0015, 0.0137], ["C", 0.1673, 0.1653, 0.0136], ["C", 0.3359, 0.4998, 0.014], ["C", 0.5013, 0.833, 0.0129], ["C", 0.4989, 0.3306, 0.0143], ["C", 0.6674, 0.6648, 0.0137], ["C", 0.834, 0.9976, 0.0138], ["C", 0.6689, 0.1678, 0.0141], ["C", 0.8325, 0.4994, 0.0133], ["C", 0.0, 0.8316, 0.0141], ["C", 0.9998, 0.3327, 0.0144], ["Si", 0.1673, 0.6667, 0.0574], ["Si", 0.3349, 0.0006, 0.0571], ["Si", 0.1666, 0.1657, 0.0583], ["Si", 0.3342, 0.5009, 0.0582], ["Si", 0.4999, 0.8337, 0.0567], ["Si", 0.5001, 0.3324, 0.0575], ["Si", 0.6673, 0.6663, 0.0572], ["Si", 0.8326, 0.9986, 0.0572], ["Si", 0.6666, 0.1665, 0.0571], ["Si", 0.8331, 0.5004, 0.0569], ["Si", 0.9989, 0.832, 0.0573], ["Si", 0.9992, 0.3334, 0.0583], ["C", 0.1667, 0.5, 0.072], ["C", 0.3333, 0.8333, 0.072], ["C", 0.1667, 1.0, 0.072], ["C", 0.3333, 0.3333, 0.072], ["C", 0.5, 0.6667, 0.072], ["C", 0.5, 0.1667, 0.072], ["C", 0.6667, 0.5, 0.072], ["C", 0.8333, 0.8333, 0.072], ["C", 0.6667, 1.0, 0.072], ["C", 0.8333, 0.3333, 0.072], ["C", 0.0, 0.6667, 0.072], ["C", 0.0, 0.1667, 0.072], ["Si", 0.1667, 0.5, 0.1154], ["Si", 0.3333, 0.8333, 0.1154], ["Si", 0.1667, 1.0, 0.1154], ["Si", 0.3333, 0.3333, 0.1154], ["Si", 0.5, 0.6667, 0.1154], ["Si", 0.5, 0.1667, 0.1154], ["Si", 0.6667, 0.5, 0.1154], ["Si", 0.8333, 0.8333, 0.1154], ["Si", 0.6667, 1.0, 0.1154], ["Si", 0.8333, 0.3333, 0.1154], ["Si", 0.0, 0.6667, 0.1154], ["Si", 0.0, 0.1667, 0.1154], ["C", 0.1667, 0.6667, 0.1299], ["C", 0.3333, 0.0, 0.1299], ["C", 0.1667, 0.1667, 0.1299], ["C", 0.3333, 0.5, 0.1299], ["C", 0.5, 0.8333, 0.1299], ["C", 0.5, 0.3333, 0.1299], ["C", 0.6667, 0.6667, 0.1299], ["C", 0.8333, 0.0, 0.1299], ["C", 0.6667, 0.1667, 0.1299], ["C", 0.8333, 0.5, 0.1299], ["C", 0.0, 0.8333, 0.1299], ["C", 0.0, 0.3333, 0.1299], ["Si", 0.1667, 0.6667, 0.1731], ["Si", 0.3333, 0.0, 0.1731], ["Si", 0.1667, 0.1667, 0.1731], ["Si", 0.3333, 0.5, 0.1731], ["Si", 0.5, 0.8333, 0.1731], ["Si", 0.5, 0.3333, 0.1731], ["Si", 0.6667, 0.6667, 0.1731], ["Si", 0.8333, 0.0, 0.1731], ["Si", 0.6667, 0.1667, 0.1731], ["Si", 0.8333, 0.5, 0.1731], ["Si", 0.0, 0.8333, 0.1731], ["Si", 0.0, 0.3333, 0.1731], ["C", 1.0, 0.5, 0.1874], ["C", 0.1667, 0.8333, 0.1874], ["C", 0.0, 0.0, 0.1874], ["C", 0.1667, 0.3333, 0.1874], ["C", 0.3333, 0.6667, 0.1874], ["C", 0.3333, 0.1667, 0.1874], ["C", 0.5, 0.5, 0.1874], ["C", 0.6667, 0.8333, 0.1874], ["C", 0.5, 1.0, 0.1874], ["C", 0.6667, 0.3333, 0.1874], ["C", 0.8333, 0.6667, 0.1874], ["C", 0.8333, 0.1667, 0.1874], ["Si", 1.0, 0.5, 0.2308], ["Si", 0.1667, 0.8333, 0.2308], ["Si", 0.0, 0.0, 0.2308], ["Si", 0.1667, 0.3333, 0.2308], ["Si", 0.3333, 0.6667, 0.2308], ["Si", 0.3333, 0.1667, 0.2308], ["Si", 0.5, 0.5, 0.2308], ["Si", 0.6667, 0.8333, 0.2308], ["Si", 0.5, 1.0, 0.2308], ["Si", 0.6667, 0.3333, 0.2308], ["Si", 0.8333, 0.6667, 0.2308], ["Si", 0.8333, 0.1667, 0.2308], ["C", 0.1667, 0.6667, 0.2453], ["C", 0.3333, 0.0, 0.2453], ["C", 0.1667, 0.1667, 0.2453], ["C", 0.3333, 0.5, 0.2453], ["C", 0.5, 0.8333, 0.2453], ["C", 0.5, 0.3333, 0.2453], ["C", 0.6667, 0.6667, 0.2453], ["C", 0.8333, 0.0, 0.2453], ["C", 0.6667, 0.1667, 0.2453], ["C", 0.8333, 0.5, 0.2453], ["C", 0.0, 0.8333, 0.2453], ["C", 0.0, 0.3333, 0.2453], ["H", 0.1667, 0.6667, 0.2698], ["H", 0.3333, 0.0, 0.2698], ["H", 0.1667, 0.1667, 0.2698], ["H", 0.3333, 0.5, 0.2698], ["H", 0.5, 0.8333, 0.2698], ["H", 0.5, 0.3333, 0.2698], ["H", 0.6667, 0.6667, 0.2698], ["H", 0.8333, 0.0, 0.2698], ["H", 0.6667, 0.1667, 0.2698], ["H", 0.8333, 0.5, 0.2698], ["H", 0.0, 0.8333, 0.2698], ["H", 0.0, 0.3333, 0.2698], ["O", 0.2486, 0.6556, 0.7364], ["Hf", 0.6992, 0.9112, 0.8686], ["Hf", 0.818, 0.4169, 0.8689], ["O", 0.6502, 0.3355, 0.9615], ["Sc", 0.1532, 0.5999, 0.8174], ["O", 0.6671, 0.8426, 0.6639], ["O", 0.4571, 0.9429, 0.7853], ["O", 0.7909, 0.0782, 0.7264], ["N", 0.4124, 0.4595, 0.9019], ["Sc", 0.4866, 0.328, 0.9296], ["N", 0.2525, 0.833, 0.904], ["O", 0.1609, 0.2135, 0.8418], ["O", 0.8241, 0.6742, 0.6668], ["O", 0.4259, 0.4534, 0.8392], ["Sc", 0.2548, 0.3891, 0.8672], ["Sc", 0.6955, 0.0914, 0.9299], ["O", 0.0896, 0.7445, 0.793], ["Hf", 0.6335, 0.9776, 0.6936], ["O", 0.974, 0.5729, 0.8996], ["O", 0.5546, 0.7836, 0.716], ["N", 0.1722, 0.331, 0.6695], ["Hf", 0.5875, 0.3825, 0.7535], ["O", 0.8269, 0.0081, 0.9075], ["Hf", 0.8311, 0.9381, 0.7578], ["O", 0.8162, 0.8125, 0.7228], ["O", 0.8166, 0.1459, 0.6666], ["O", 0.6729, 0.8201, 0.9609], ["O", 0.6991, 0.5727, 0.7826], ["O", 0.479, 0.9699, 0.7231], ["Hf", 0.5272, 0.5968, 0.7999], ["O", 0.914, 0.7897, 0.8499], ["Sc", 0.8557, 0.282, 0.7525], ["O", 0.9927, 0.0043, 0.6671], ["O", 0.0384, 0.3527, 0.7248], ["O", 0.6643, 0.3385, 0.6643], ["O", 0.8811, 0.0475, 0.843], ["Hf", 0.9786, 0.2393, 0.8205], ["O", 0.6708, 0.4515, 0.901], ["O", 0.4089, 0.1298, 0.9043], ["O", 0.9139, 0.8714, 0.7917], ["O", 0.6222, 0.7201, 0.8405], ["Hf", 0.6299, 0.1194, 0.8083], ["Hf", 0.8124, 0.4893, 0.6916], ["N", 0.2069, 0.9693, 0.8519], ["Hf", 0.2201, 0.9831, 0.9307], ["O", 0.5057, 0.5173, 0.6639], ["Hf", 0.8541, 0.8643, 0.9316], ["Sc", 0.8298, 0.4727, 0.9364], ["O", 0.1009, 0.2447, 0.7821], ["O", 0.0349, 0.4612, 0.7794], ["O", 0.4678, 0.1453, 0.8266], ["Sc", 0.2166, 0.1325, 0.7532], ["Sc", 0.0455, 0.9932, 0.8316], ["O", 0.4981, 0.0075, 0.6648], ["Hf", 0.4513, 0.8038, 0.7528], ["Hf", 0.5953, 0.5549, 0.8727], ["N", 0.0023, 0.503, 0.9604], ["Sc", 0.6472, 0.6826, 0.6947], ["O", 0.3429, 0.6122, 0.7884], ["Hf", 0.8726, 0.6689, 0.8123], ["Hf", 0.2048, 0.4354, 0.7597], ["O", 0.1152, 0.4304, 0.8445], ["Sc", 0.0064, 0.8664, 0.6997], ["Sc", 0.189, 0.5126, 0.6925], ["O", 0.6761, 0.7314, 0.901], ["O", 0.2747, 0.775, 0.8434], ["O", 0.4035, 0.2164, 0.7266], ["O", 0.1716, 0.8654, 0.6685], ["N", 0.4133, 0.3811, 0.7786], ["O", 0.6688, 0.2767, 0.7779], ["O", 0.6243, 0.4978, 0.7142], ["N", 0.1767, 0.8312, 0.9622], ["O", 0.8315, 0.669, 0.9593], ["Sc", 0.2857, 0.9337, 0.8115], ["O", 0.0096, 0.9947, 0.962], ["O", 0.5243, 0.0184, 0.9607], ["Sc", 0.1067, 0.7184, 0.7475], ["O", 0.5547, 0.9262, 0.8992], ["O", 0.8117, 0.2747, 0.8358], ["O", 0.621, 0.7915, 0.7738], ["O", 0.4987, 0.4901, 0.9623], ["Sc", 0.3524, 0.0236, 0.697], ["Sc", 0.9902, 0.1728, 0.6948], ["N", 0.3354, 0.6528, 0.9586], ["O", 0.3418, 0.1716, 0.6661], ["O", 0.3188, 0.4519, 0.7218], ["O", 0.9916, 0.4985, 0.6677], ["O", 0.8399, 0.1645, 0.9629], ["O", 0.9601, 0.6613, 0.7174], ["O", 0.2129, 0.0635, 0.7949], ["O", 0.3285, 0.1674, 0.9609], ["O", 0.9791, 0.5875, 0.8402], ["O", 0.583, 0.984, 0.8449], ["Hf", 0.0832, 0.7707, 0.8718], ["O", 0.327, 0.6662, 0.6656], ["Sc", 0.3557, 0.251, 0.8179], ["Sc", 0.3841, 0.3528, 0.6919], ["Sc", 0.4935, 0.6403, 0.9351], ["O", 0.8108, 0.1182, 0.7865], ["O", 0.7607, 0.3602, 0.7265], ["O", 0.7737, 0.2796, 0.9047], ["O", 0.0254, 0.8796, 0.9079], ["Hf", 0.4142, 0.9765, 0.8753], ["Hf", 0.1738, 0.6695, 0.938], ["O", 0.0347, 0.0654, 0.7295], ["O", 0.7113, 0.4985, 0.8425], ["O", 0.1856, 0.9289, 0.7304]]}, "definitions": "The barrier for holes is the channel's valence edge less the insulator's, and that for electrons is the insulator's conduction edge less the channel's. By our own rule, the glass's valence edge passes over one filled level for every 20 anions, which in oxides usually puts it 0.2 to 0.7 eV under the highest, and with nitrogen can put it further. Its conduction edge passes over up to as many empty levels that are spread over fewer than ten atoms.", "run_times": ["r²SCAN and HSE06 on the channel's crystal (8 atoms): 8 s on 16 vCPUs (Intel Xeon).", "melt, quench and vibrations of the glass with PET-MAD, 6 runs (101 atoms): 1,598 to 2,360 s each on 4 vCPUs (AMD EPYC).", "r²SCAN relaxation of the glass in the DFT code, 6 runs (101 atoms): 128 to 354 s each on 16 vCPUs (AMD EPYC, Intel Xeon).", "levels of the glass in the DFT code, once with HSE06 and twice with dielectric-dependent PBE0, 6 runs (101 atoms): 364 to 923 s each on 16 vCPUs (AMD EPYC, Intel Xeon).", "melt and quench of the insulator on the channel with PET-MAD, 10 runs (275 atoms): 713 to 1,452 s each on 16 vCPUs (AMD EPYC, Intel Xeon).", "r²SCAN relaxation of the stack in the DFT code, 10 runs (371 atoms): 245 to 715 s each on 16 vCPUs (Intel Xeon)."]}